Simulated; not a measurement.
{"formula": "U2PtSi2", "space_group": "C2/m", "property": "magnetic ground state among collinear orders", "method": {"name": "r²SCAN", "program": "dft", "known_error": "On compounds of Ce, Yb and the actinides in our tests, it told rightly whether a magnet has a net moment or is an antiferromagnet in 29 of 41, and gave moments to 30 of 43 that have no magnetic order. Its competing phases and elements may have used any of our builds. Put on one zero, their energies agreed within 0.13 meV per atom in nine of ten, but about one magnetic run in fifty ended in another state."}, "notes": ["The moments are spins alone, and a site's is that within a sphere whose radius is about 0.4 of its atom's shortest bond.", "A label such as U1 counts that element's sites, in the structure's order.", "The values with spin–orbit coupling rest on a further run, with no atom moved and the spins started along c. All the others leave it out. A small change in an actinide's spin doesn't show that the coupling matters little.", "A partly filled 5f shell has several states in r²SCAN, and a calculation can end in one that is up to 0.1 eV per atom above the lowest, with another gap and another ranking of the magnetic orders. In our tests, r²SCAN's volumes for metals with moments on uranium ran from 4% too small to 7% too large.", "The moments on uranium are the spins alone, without the orbital moment, which opposes the spin and is usually as large or larger. The real moments on uranium, and their order, may be quite different, and in many such metals they vanish.", "The fillings of the 5f orbitals in these states weren't compared, so some of the difference between them may not be a coupling of the spins.", "DFT can miss strong correlation in the 5f bands of uranium, so the real states at the Fermi level may be quite different.", "r²SCAN can give a metal moments that are too large, or that the real one lacks, and can choose the wrong order."], "caution": "Some of these results are doubtful; see the notes after them.", "values": {"magnetic_order": "antiferromagnetic", "kind_of_order_is_decided_in_this_method": true, "net_moment_μB_per_formula_unit": 0.0, "site_moments_μB": {"U1": [1.46, -1.46], "U2": [1.47, -1.47]}, "with_spin_orbit": {"sizes_of_spin_moments_μB": {"U": 1.17}}, "without_it_on_the_same_k_points": {"sizes_of_spin_moments_μB": {"U": 1.46}}, "list_of_orders": [{"order": "the ground state's order (spins opposed in all of the U1–U1 pairs at 2.44 Å, half of the U2–U2 pairs at 2.65 Å, none of the U1–U2 pairs at 3.95 Å and none of the U2–U2 pairs at 4.25 Å)", "energy_meV_per_magnetic_atom": -34}, {"order": "spins opposed in none of the U1–U1 pairs at 2.44 Å, half of the U2–U2 pairs at 2.65 Å, none of the U1–U2 pairs at 3.95 Å and all of the U2–U2 pairs at 4.25 Å (0.2 to 1.3 μB on U)", "energy_meV_per_magnetic_atom": -24}, {"order": "spins opposed in all of the U1–U1 pairs at 2.44 Å, none of the U2–U2 pairs at 2.65 Å, all of the U1–U2 pairs at 3.95 Å and none of the U2–U2 pairs at 4.25 Å", "energy_meV_per_magnetic_atom": -24}, {"order": "parallel spins (0.3 to 1.2 μB on U)", "energy_meV_per_magnetic_atom": 0}]}, "structure": {"cell": {"a": 10.852, "b": 3.999, "c": 9.351, "beta": 110.41}, "sites": [["U", "4i", 0.0067, 0, 0.3663], ["U", "4i", 0.2085, 0, 0.0694], ["Pt", "4i", 0.2947, 0, 0.6815], ["Si", "4i", 0.326, 0, 0.4218], ["Si", "4i", 0.4896, 0, 0.1223]], "relaxed_in": "r²SCAN", "starting_structure": "a calculated one from the Alexandria database"}, "ground_state": {"method": "r²SCAN", "program": "dft", "energy_above_hull_meV_per_atom": 91}, "notes_on_the_results": {"notes": ["By their coarse meshes of k-points, the list's energies can be several meV off.", "Spins are opposed in all of the U1–U1 pairs at 2.56 Å and in half of the U2–U2 pairs at 2.70 Å.", "This is the lowest state found from 12 collinear starts. The list's distances and energies, per U, are from rougher runs with fewer k-points, on the structure relaxed from parallel spins. With the two compared states relaxed and with the full k-points, this state lies 56 meV per U below parallel spins. The list leaves out further states, from −18.0 up.", "In its magnetic order, a distortion strains the crystal by up to 0.3% and shifts atoms by up to 0.02 Å, which is averaged out in the structure that is given."]}}